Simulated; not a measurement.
{"formula": "La2SnO5", "space_group": "Pnma", "property": "electric field gradients and quadrupole couplings", "method": {"name": "r²SCAN", "program": "dft", "known_error": "In our tests on 74 crystals, 83 quadrupole couplings of various elements lay typically 10% from the measured ones, and within 25% four times in five, though small ones can be far off."}, "notes": ["The gradients are for atoms at rest. Vzz is the tensor's principal value of largest size. A coupling is the size of eQVzz/h, for the isotope's tabulated quadrupole moment Q (Stone, IAEA, INDC(NDS)-0833, 2021). A site's number counts its element's sites in the structure's order.", "Spin–orbit coupling is left out, which can move the gradients at and beside Sn. In our tests it moved some heavy elements' by next to nothing, and Bi's in Bi₂Se₃ by over half.", "The remaining notes are on the crystal's structure and ground state.", "The gap in r²SCAN is typically 20 to 30% too narrow, by our tests."], "caution": "Some of these results are doubtful; see the notes after them.", "structure": {"cell": {"a": 7.729, "b": 3.896, "c": 16.436}, "sites": [["La", "4c", 0.1204, 0.25, 0.0824], ["La", "4c", 0.1321, 0.25, 0.7445], ["Sn", "4c", 0.1185, 0.25, 0.4286], ["O", "4c", 0.2828, 0.25, 0.3295], ["O", "4c", 0.3448, 0.25, 0.4959], ["O", "4c", 0.3914, 0.25, 0.6719], ["O", "4c", 0.4137, 0.25, 0.9662], ["O", "4c", 0.4122, 0.25, 0.15]], "relaxed_in": "r²SCAN", "starting_structure": "a calculated one from the Alexandria database"}, "values": {"sites": {"La1": {"Vzz_1e21_V_per_m2": 17.3, "asymmetry": 0.68, "Vzz_axis": "at 65° to its shortest bond (to O)", "isotope": "139La", "quadrupole_coupling_size_MHz": 86.2, "highest_NQR_line_MHz": 17.6}, "La2": {"Vzz_1e21_V_per_m2": 25.0, "asymmetry": 0.8, "Vzz_axis": "at 78° to its shortest bond (to O)", "isotope": "139La", "quadrupole_coupling_size_MHz": 125, "highest_NQR_line_MHz": 24.9}, "Sn": {"Vzz_1e21_V_per_m2": -6.6, "asymmetry": 0.94}, "O1": {"Vzz_1e21_V_per_m2": 5.97, "asymmetry": 0.17, "isotope": "17O", "quadrupole_coupling_size_MHz": 3.7, "highest_NQR_line_MHz": 1.1}, "O2": {"Vzz_1e21_V_per_m2": 5.97, "asymmetry": 0.03, "isotope": "17O", "quadrupole_coupling_size_MHz": 3.7, "highest_NQR_line_MHz": 1.11}, "O3": {"Vzz_1e21_V_per_m2": -1.55, "asymmetry": 0.4, "isotope": "17O", "quadrupole_coupling_size_MHz": 0.962, "highest_NQR_line_MHz": 0.28}, "O4": {"Vzz_1e21_V_per_m2": -7.3, "asymmetry": 0.78, "isotope": "17O", "quadrupole_coupling_size_MHz": 4.52, "highest_NQR_line_MHz": 1.24}, "O5": {"Vzz_1e21_V_per_m2": 6.64, "asymmetry": 0.12, "isotope": "17O", "quadrupole_coupling_size_MHz": 4.11, "highest_NQR_line_MHz": 1.23}}}, "ground_state": {"method": "r²SCAN", "program": "dft", "energy_above_hull_meV_per_atom": 54, "magnetic_order": "none"}, "notes_on_the_results": {"notes": ["Where the asymmetry is near 1, Vzz's sign and axis say little."]}, "run_times": {"this_property": ["r²SCAN single point with electric field gradients (32 atoms, 80 k-points): 15 s on 16 vCPUs (AMD EPYC)."]}}